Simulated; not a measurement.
{"defect": "La in place of Hf", "place": "8.5 Å from the electrode's outer plane at interface 1, in the monoclinic HfO₂", "stack": "monoclinic HfO₂(010) between TiN(001) electrodes with 7.5 more O per nm²", "series": ["La in place of the oxide's cation, in a stack of monoclinic HfO₂(010) between TiN(001) electrodes with 7.5 more O per nm², by its depth"], "model": "The clean cell has 304 atoms and an area of 107 Å², with sides of 10.6 and 10.7 Å. It repeats the electrode and the oxide with no vacuum, so it's a shorted capacitor with two interfaces, whose outer planes of metal are 21.9 Å apart. The electrode is 5 atomic planes of rock-salt TiN(001). It's strained by +2.5% and −3.0% in the plane, to fit the oxide, which has r²SCAN's lattice. The oxide has 8 O atoms beyond its formula for each interface. From interface 1 to 2, its planes of 8 cations have 16, 16, 16, 16, 16, 16, 16 and 16 O atoms before, between and after them. The learned potential PET-MAD annealed its faces from 2200 K, with springs that kept the electrode whole and the layers from mixing. r²SCAN took the lowest of 3 such stacks, tried 14 local disturbances on it (none of the last round lowered it by over 0.06 eV), and relaxed its atoms and period. It is one model, and a real interface has many structures.", "method": "Plane-wave PAW DFT, with waves that fade out about a cutoff of 510 eV and end at 561, a shifted 2×2×1 k-mesh and 0.2 eV of Gaussian smearing, extrapolated to none. The meta-GGA r²SCAN and the screened hybrid HSE06 each relaxed all the atoms, and the meta-GGA LAK is a single point on r²SCAN's structures. Each functional's last run had a search for lower electronic states, and a free spin unless a note says otherwise. A hybrid gives the oxide the widest gap of these, and is the least suited to the metal. The learned potential PET-MAD relaxed 14 starts at this site. r²SCAN relaxed 2 of the resulting forms, and then the lowest with its ions moved as for a higher and a lower charge. HSE06 began from r²SCAN's lowest, from any near rival of another charge, and with those moves if a level lay near the Fermi level. Before r²SCAN's lowest form was chosen, another learned potential relaxed 64 distortions of the best so far, which gave no new form to try. The lattice is the clean stack's. Every formation energy includes r²SCAN's step to a 4×4×1 mesh, which is +0.03 eV. The oxide's band edges are its bulk's in the same functional, lined up by the potential at its inner atoms. The cell is neutral, so any charge on the defect comes from the electrodes, whose Fermi level sets it. Every value is for this cell's 9.4 × 10¹³ defects per cm², with no correction to a lone defect. Inside the oxide that density favours smaller charges, lowers a positive defect's levels and raises a negative one's. No value has vibrations or temperature.", "known_errors": "Against 10 measured barriers for electrons, in stacks with stoichiometric interfaces, HSE06 was 1.34 eV off on average (42% of their size), mostly too low. That failed our check, as it did no better between like cases than predicting no change. Against 8 measured barriers for electrons, in stacks with oxidised interfaces, HSE06 was 0.80 eV off on average (25% of their size), mostly too low. That failed our check, as it did no better between like cases than predicting no change. A defect's shift of the barrier had the measured sign in 9 of 9 cases in HSE06, as a median over sites, though 7 of those medians were under 0.1 eV. No formation energy or size of a shift was checked. Where this model's barriers differ from a real gate's, a defect inside the oxide can take another charge there, and its energy differs by about its charge times that. In r²SCAN, doubling the cell's area (at one k-point) lowered the formation energies of charged defects inside the oxide by 0.07 to 0.21 eV in HfO₂ (four cases, averaging 3.5% of their mean size) and by 0.4 to 0.5 eV in SiO₂ (three, 23%). It moved two in amorphous Al₂O₃ by −0.1 and +0.7 eV, the second of which had rebuilt the small cell's glass, and two at an interface by up to 0.06 eV. A harder search, from other random starts, agreed within 0.02 eV in 22 of 23 sampled cases, and lowered one O vacancy in a glass by 1.4 eV (23%). Both used only PET-MAD. Further starts from another learned potential lowered 5 of 50 cases by over 0.1 eV, by a median of 0.4 eV (19%) and up to 4.8, and the method says whether this case had those. No search annealed, so a lower form can still be missed, above all in a glass.", "notes": ["In HSE06 the spins of far atoms differ from the clean stack's, which adds noise to that energy."], "conventions": "A formation energy exchanges atoms with double hcp La and hcp Hf. A solid element has its r²SCAN structure and no spin, and a hybrid's energy for a metal is a doubtful zero. Edges and peaks count from the Fermi level, and the near atoms' places from the defect, with z rising through the oxide from interface 1 to 2. The barrier runs from the Fermi level to the oxide's conduction edge, and HSE06's is for its own relaxed stack. The bands' shift fades towards a far electrode because the two are shorted. A peak is one in the density of Kohn–Sham states on the oxide's atoms near the defect, between −5 and +2.8 eV, and isn't a charge transition level. An orbital of both spins that lay wholly on those atoms would count as two states. The defect's charge state counts from the clean site, and is inferred from the count of electrons, the spin and the electrode's gain of Bader electrons, where those agree. Other charge states are given if they were found within 0.7 eV in r²SCAN, or 0.35 in HSE06. The electrode's gain is a tenth to four fifths of the charge, since the oxide's polarisation offsets part of it, and its outer layer can take part.", "the_site_in_the_clean_stack_in_r²SCAN": [{"atom": "Hf181", "bonds_angstrom": ["O 2.02", "O 2.07", "O 2.12", "O 2.13", "O 2.14", "O 2.24", "O 2.26"], "bader_charge": 2.73}], "formation_energy_eV": {"HSE06": 1.69, "LAK": 2.21, "r²SCAN": 1.97}, "inferred_charge_state": {"HSE06": "−1", "LAK": "−1", "r²SCAN": "−1"}, "electron_barrier_of_the_clean_interface_eV": {"HSE06": 2.16, "LAK": 2.04, "r²SCAN": 1.93}, "agreement_of_the_functionals": {"formation_energy": "the same sign in all, with a spread of 0.52 eV, or 27% of its mean size"}, "relaxed_structure": {"HSE06": {"bonds_angstrom": {"La305": {"O197": 2.23, "O173": 2.26, "O169": 2.3, "O185": 2.37, "O195": 2.43, "O191": 2.46, "O165": 2.48, "O161": 3.14}}, "largest_move_of_a_host_atom_angstrom": {"within 5 Å": 0.45, "beyond": 0.14}, "near_atoms_angstrom": {"La305": [0.0, 0.0, 0.0], "O197": [0.9, -0.99, 1.78], "O173": [-0.51, -1.66, -1.45], "O169": [1.29, 1.15, -1.52], "O185": [-1.95, -1.08, 0.81], "O195": [-1.4, 1.54, 1.25], "O191": [1.45, 1.56, 1.22], "O165": [-1.52, 1.13, -1.6], "O161": [2.22, -1.52, -1.62], "Hf177": [-1.95, -2.73, -0.4], "Hf201": [2.58, 0.08, 2.3], "Hf159": [-0.03, 2.43, -2.55], "Hf202": [-2.74, 0.08, 2.23], "Hf207": [-0.02, 2.33, 2.65], "Hf179": [2.62, 2.41, -0.36], "Hf180": [-2.69, 2.37, -0.33], "O186": [3.46, -0.96, 0.79]}}, "r²SCAN": {"bonds_angstrom": {"La305": {"O197": 2.23, "O173": 2.27, "O169": 2.3, "O185": 2.38, "O195": 2.46, "O191": 2.48, "O165": 2.49, "O161": 3.06}}, "largest_move_of_a_host_atom_angstrom": {"within 5 Å": 0.51, "beyond": 0.17}}}, "electrons": {"HSE06": {"oxide_edges_nearest_the_defect_in_the_clean_stack_eV": {"valence": -3.52, "conduction": 2.16}, "those_edges_as_the_layer_of_defects_shifts_them_eV": {"valence": -3.18, "conduction": 2.5}, "peaks_that_it_adds_in_that_gap": "none found", "bader_electrons_gained_by_the_electrode": -0.37, "bader_charges": {"La305": 2.18, "O197": -1.35, "O173": -1.35, "O169": -1.4, "O185": -1.35, "O195": -1.4, "O191": -1.4}, "their_changes_from_the_clean_stack": {"O197": 0.02, "O173": 0.01, "O169": 0.02, "O185": 0.02, "O195": 0.01, "O191": 0.01}, "spin_on_the_near_atoms_muB": 0.0, "shift_of_the_oxide's_bands_eV_by_distance_from_that_interface": {"4 Å": 0.18, "8 Å": 0.33, "12 Å": 0.35, "15 Å": 0.25, "18 Å": 0.15}}, "LAK": {"oxide_edges_nearest_the_defect_in_the_clean_stack_eV": {"valence": -2.76, "conduction": 2.04}, "those_edges_as_the_layer_of_defects_shifts_them_eV": {"valence": -2.45, "conduction": 2.36}, "peaks_that_it_adds_in_that_gap": "none found", "bader_electrons_gained_by_the_electrode": -0.35, "bader_charges": {"La305": 2.17, "O197": -1.35, "O173": -1.36, "O169": -1.39, "O185": -1.35, "O195": -1.4, "O191": -1.4}, "their_changes_from_the_clean_stack": {"O197": 0.02, "O173": 0.01, "O169": 0.02, "O185": 0.02, "O195": 0.01, "O191": 0.01}, "spin_on_the_near_atoms_muB": 0.0, "shift_of_the_oxide's_bands_eV_by_distance_from_that_interface": {"4 Å": 0.14, "8 Å": 0.31, "12 Å": 0.32, "15 Å": 0.23, "18 Å": 0.12}}, "r²SCAN": {"oxide_edges_nearest_the_defect_in_the_clean_stack_eV": {"valence": -2.65, "conduction": 1.93}, "those_edges_as_the_layer_of_defects_shifts_them_eV": {"valence": -2.35, "conduction": 2.24}, "peaks_that_it_adds_in_that_gap": "none found", "bader_electrons_gained_by_the_electrode": -0.34, "bader_charges": {"La305": 2.14, "O197": -1.32, "O173": -1.33, "O169": -1.37, "O185": -1.32, "O195": -1.38, "O191": -1.38}, "their_changes_from_the_clean_stack": {"O197": 0.02, "O173": 0.01, "O169": 0.02, "O185": 0.02, "O195": 0.01, "O191": 0.01}, "spin_on_the_near_atoms_muB": 0.0, "shift_of_the_oxide's_bands_eV_by_distance_from_that_interface": {"4 Å": 0.14, "8 Å": 0.3, "12 Å": 0.31, "15 Å": 0.22, "18 Å": 0.12}}}, "run_times": ["search of the defect's forms with the learned potential PET-MAD (304 atoms): 299 s on 16 vCPUs (AMD EPYC).", "relaxation with r²SCAN (304 atoms): 142 s on 16 vCPUs (AMD EPYC).", "single point with r²SCAN, 3 runs (304 atoms): 328 to 1,626 s each on 32 vCPUs (AMD EPYC).", "relaxation with r²SCAN, 4 runs (304 atoms): 955 to 1,609 s each on 32 vCPUs (AMD EPYC 9755).", "relaxations with a learned potential, and not DFT (304 atoms): 14 s on one shared H100.", "single point with r²SCAN (304 atoms): 21 s on one H100.", "single point with HSE06, 2 runs (304 atoms): 528 to 545 s each on one H200.", "relaxation with HSE06 (304 atoms): 57 s on one H200.", "relaxation with HSE06 (304 atoms): 1,284 s on one H100.", "run in the DFT code that needed a larger machine (304 atoms): 4,719 s on 60 vCPUs (AMD EPYC).", "single point with HSE06 (304 atoms): 523 s on one H100.", "single point with LAK (304 atoms): 719 s on 32 vCPUs (AMD EPYC).", "single point with LAK (304 atoms): 58 s on one H100."]}